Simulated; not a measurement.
{"formula": "LaTi3O7", "space_group": "P2_1/m", "property": "band gap", "method": {"name": "HSE06, without phonons or spin–orbit coupling", "program": "dft", "known_error": "In our tests on seven magnetic oxides of Ti or V, HSE06's gap was 0.9 to 2.2 eV wider than the measured one."}, "notes": ["Whether the gap is direct is judged in the zone of the magnetic cell, which is twice as large as the crystal's primitive cell and folds its bands.", "HSE06 can hold up moments and open a false gap in a compound that is really a metal, as many with one d electron or a mixed valence are.", "The remaining notes are on the crystal's structure and ground state.", "r²SCAN+U can choose the wrong magnetic order, or give one to a crystal that really has none.", "A U can give moments to a compound with one d electron that really has none, as it does the metal SrVO₃, and VO₂, whose ions really pair."], "values": {"band_gap_eV": 1.31, "gap_type": "indirect", "least_direct_gap_eV": 1.37, "sizes_of_the_largest_moments_within_atomic_spheres_μB": {"Ti": 0.52}}, "structure": {"cell": {"a": 6.494, "b": 3.9, "c": 10.499, "beta": 96.39}, "sites": [["La", "2e", 0.0025, 0.25, 0.1612], ["Ti", "2e", 0.2527, 0.25, 0.6527], ["Ti", "2e", 0.5431, 0.25, 0.896], ["Ti", "2e", 0.6946, 0.25, 0.5528], ["O", "2e", 0.2405, 0.25, 0.8364], ["O", "2e", 0.3627, 0.25, 0.4834], ["O", "2e", 0.4659, 0.25, 0.0777], ["O", "2e", 0.5539, 0.25, 0.7166], ["O", "2e", 0.7708, 0.25, 0.3644], ["O", "2e", 0.8405, 0.25, 0.937], ["O", "2e", 0.9485, 0.25, 0.6527]], "relaxed_in": "r²SCAN+U (U = 1.4 eV on Ti)", "starting_structure": "a guess, made by putting other elements into another crystal's structure, and relaxing or resizing it with learned potentials"}, "ground_state": {"method": "r²SCAN+U", "program": "dft", "energy_above_hull_meV_per_atom": 12, "band_gap_eV": 0.72, "magnetic_order": "antiferromagnetic"}, "run_times": {"this_property": ["HSE06 single point with band energies (44 atoms, 18 k-points, bands at 3 k-points, spin-polarised): 12 min on 32 vCPUs (AMD EPYC)."]}}